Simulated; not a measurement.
{"formula": "NbCo3Ga2", "space_group": "P4/mmm", "property": "magnetic ordering temperature, exchange couplings and magnons", "method": {"name": "r²SCAN linear response, with a classical Monte Carlo", "program": "The DFT code and UppASD 6.0.2"}, "notes": ["The spins are turned slightly, with all the electrons free to relax, and the energy is mapped on E = −Σ J e·e over pairs of unit vectors, so a positive J favours parallel spins.", "The model leaves out anisotropy, which can hold a collinear order against a small gain.", "The Curie–Weiss temperature is much rougher than an ordering temperature, and can have the wrong sign where couplings compete.", "A coupling's neighbours are the number of such pairs that an atom of its first site has, on average.", "An element's sites are numbered as they come in the structure.", "The remaining notes are on the crystal's structure and ground state.", "r²SCAN puts the magnetic metals Cr, Fe and Co too low in energy beside many of their compounds, so one that has been made can seem unstable, most of all where that element is among its competing phases.", "r²SCAN can give a metal moments that are too large, or that the real one lacks, and can choose the wrong order."], "structure": {"cell": {"a": 2.852, "c": 9.355}, "sites": [["Nb", "1a", 0, 0, 0], ["Co", "1d", 0.5, 0.5, 0.5], ["Co", "2h", 0.5, 0.5, 0.1877], ["Ga", "2g", 0, 0, 0.3431]], "relaxed_in": "r²SCAN", "starting_structure": "a guess, made by putting other elements into a known structure and scaling its cell"}, "values": {"neel_temperature_K": null, "mean_field_temperature_K": null, "curie_weiss_temperature_K": -345, "model_keeps_the_order": false, "magnon_bandwidth_meV": null, "mean_spins_with_what_they_induce_μB": {"Co1": 0.62, "Co2": 1.37}, "chief_couplings": [{"pair": "Co1–Co1", "distance_Å": 2.85, "neighbours": 4, "spins": "opposed", "J_meV": 20.0}, {"pair": "Co1–Co1", "distance_Å": 4.03, "neighbours": 4, "spins": "parallel", "J_meV": 1.8}, {"pair": "Co2–Co2", "distance_Å": 2.85, "neighbours": 4, "spins": "opposed", "J_meV": -21.0}, {"pair": "Co2–Co2", "distance_Å": 3.51, "neighbours": 1, "spins": "opposed", "J_meV": -12.4}, {"pair": "Co2–Co2", "distance_Å": 4.03, "neighbours": 4, "spins": "parallel", "J_meV": -5.4}, {"pair": "Co2–Co2", "distance_Å": 4.52, "neighbours": 4, "spins": "parallel", "J_meV": 7.2}, {"pair": "Co2–Co2", "distance_Å": 5.35, "neighbours": 4, "spins": "opposed", "J_meV": 6.3}, {"pair": "Co1–Co2", "distance_Å": 2.92, "neighbours": 2, "spins": "parallel", "J_meV": -11.2}, {"pair": "Co1–Co2", "distance_Å": 4.08, "neighbours": 8, "spins": "opposed", "J_meV": -10.3}]}, "ground_state": {"method": "r²SCAN", "program": "dft", "energy_above_hull_meV_per_atom": 114, "magnetic_order": "antiferromagnetic"}, "notes_on_the_results": {"notes": ["In this calculation it is a metal.", "All of one atom's couplings add up to: Co1 −5.39, Co2 +140 meV. In such a sum each counts as positive where it favours this order. The model fades them out between 12 and 24 Å, and each sum is of the faded ones, though the chief couplings are given whole. In the model, parallel spins lie 95 meV per spin above this order, with the structure held.", "Cooled in UppASD, the model ends in a spiral or canted state, 18 meV per spin below this order. That gain is 28.3% of the cooled state's energy. In that state the Co1–Co1 pairs at 2.85 Å that are opposed in this order have a mean cosine of +0.69, and the Co1–Co2 pairs at 4.08 Å that are opposed in this order have a mean cosine of −0.41.", "In a classical Monte Carlo (UppASD) the cooled state orders at 325 K, against 531 K in mean field. Since that state isn't the collinear order that was calculated, neither of its temperatures is given as a value. Couplings from small turns may not hold so far from the calculated order, so they suggest only that turning some spins would lower it. Pairs with the small moments of Co1 carry 51% of the couplings. Such moments change their size as they turn, which the model leaves out, so the temperatures are rough.", "The response is on a k-mesh of 576 points, with a smearing of 0.1 eV.", "A metal's distant couplings converge slowly. In our test on 142 metals of up to 16 atoms, by the force theorem, a k-mesh 1.5 times as fine, with the couplings faded out by 36 Å, changed the mean-field temperature by a median 1%. It changed those stiffnesses and magnon speeds that we would give as values by a median 3%, and one in ten by over 14%, and it reversed the order's stability against small turns in 9 of the metals."]}, "run_times": {"this_property": ["r²SCAN single point (12 atoms, 100 k-points, spin-polarised, light settings): 10 s on 4 vCPUs (AMD EPYC).", "r²SCAN single point with exchange couplings (12 atoms, 576 k-points, spin-polarised): 19 min on 16 vCPUs (Intel Xeon).", "UppASD, classical Heisenberg Monte Carlo temperature scan with the model's ground state (6 spins and 6,950 couplings per cell, supercells of some thousands of spins): 21 min on 4 vCPUs (AMD EPYC).", "Together these used 6.6 vCPU-hours."]}}